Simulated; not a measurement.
{"material": "amorphous SiO₂/largely crystalline HfO₂ with an oxide layer of Lu", "family": "dipole layers between amorphous silica and largely crystalline hafnia", "design": {"dopant": "Lu", "codopant": null, "share": 50}, "added_cations_1e14_per_cm2": {"Lu": 7.26}, "method": "Learned potentials made this structure. NEP89 quenched the two films, and PET-MAD relaxed them, and then, with every mass set to 25 u, melted the middle of the stack at 5000 K, held it at 3200 K for 4.5 ps, cooled it to 1400 K in 9 ps and then to 100 K, and relaxed it. r²SCAN at 500 eV (PAW, Γ point, dipole correction) then relaxed it for up to 12 steps, towards 0.12 eV/Å. Atoms tagged 0 stayed where the potentials put them, and those tagged 2 moved as one body. The undoped stacks' and crystalline oxides' values were calculated beforehand in the DFT code, with the same PAW files. A threshold shift is the vacuum step of a blank, which is the same stack with a layer of HfO₂, less this stack's.", "check_against_measurements": "This method missed its check: for six elements, differences between mean shifts were 0.32 V off, where 0.25 was allowed and predicting no change gives 0.44. That supports a large change's direction, and not its size. The other quantities are unchecked. No measured shift was compared for Lu.", "limits": "There is no silicon channel, gate metal or fixed charge, and the layer was put at the interface by hand. The potentials have no explicit long-range electrostatics. PET-MAD's energies favour large dipoles more than r²SCAN's do, so it probably exaggerates differences between layers. The slab's free faces can set its gap. The melt's height is fixed by an assumed volume for each oxide, which the added thickness mostly repeats.", "note": "This is one small glass. Its step scatters from glass to glass by 0.6 to 1.2 V, depending on the layer, so only the mean of many is a prediction. A state's shares are as the DFT code divides it among the atoms, and another division would give other shares.", "zero_of_the_shifts": "The blank only adds HfO₂ to HfO₂, which should shift nothing, yet its vacuum step lies 0.26 ± 0.05 V from that of the stack with no layer, for an unknown cause. So the zero of these shifts is unsure by about that much, and those from the blank were mostly more negative than the measured ones. This layer's mean shift is negative from the blank and positive from the stack with no layer, so the calculation doesn't show which way it moves a threshold.", "threshold_shift_of_all_cells_V": {"mean": -0.252, "standard_error": 0.076, "cells": 128, "mean_from_the_stack_with_no_layer": 0.013}, "r2SCAN": {"vacuum_step_hafnia_less_silica_eV": -1.454, "slab_gap_eV": 4.078, "highest_filled_state_shares": {"O": 0.92, "Si": 0.0, "Hf": 0.02, "Lu": 0.05}, "lowest_empty_state_shares": {"O": 0.57, "Si": 0.28, "Hf": 0.05, "Lu": 0.1}, "threshold_shift_V": -0.116, "largest_force_left_eV_per_angstrom": 0.161, "dopants": {"Lu": {"effective_coordination_number": 5.39, "oxygen_bond_angstrom": 2.224, "share_of_its_oxygens_on_Si": 0.52, "share_of_its_oxygens_on_Hf": 0.48}}, "Si_O_Si_bridges": 42, "oxygens_on_one_Si": 12, "O_O_bonds": 0}, "structure_from_the_learned_potentials": {"cell_angstrom": [10.5, 10.5, 29.0], "elements": "O Si Si O O Si Si O O Si O O O O O O Si Si O O O O O Si O O O O O Si O O Si Si Si O O O O O Si O Si O O Si O Si O O O O O O Si Si Si O Si O Si O O O O O Si Si Si O O O O O O O Hf O O Hf Hf O Hf O Hf O O Hf O O O Hf O O Hf O Hf O O Hf O O O O Hf O O O Hf Hf O O O Hf O Hf O Hf O O O Hf O Hf O Hf O O O Hf O O Hf O O Hf O Hf O O O Hf O O O O O O O O Lu Lu O Lu Lu O O Lu O Lu Lu Lu O O", "tags": "01110110100100100000110011110000010110001101001101000110001101001101100012212112121121211212222111121122221221122221211121122112121112212211212211111111111111111111", "positions_angstrom": [[3.617, 1.126, 7.436], [0.086, 0.962, 11.419], [6.597, 10.271, 11.189], [0.965, 10.238, 10.735], [2.63, 7.328, 5.609], [5.328, 6.53, 12.736], [2.58, 10.398, 10.611], [6.095, 4.151, 5.846], [7.645, 9.237, 11.888], [1.507, 3.139, 6.232], [9.418, 0.23, 6.063], [0.299, 6.721, 11.086], [2.141, 4.634, 5.993], [0.182, 6.115, 6.055], [6.014, 2.969, 10.217], [10.441, 2.784, 5.899], [6.279, 2.517, 6.036], [1.749, 6.162, 6.385], [7.219, 9.412, 6.914], [8.988, 1.961, 7.986], [2.968, 8.787, 10.072], [7.306, 0.408, 9.839], [2.459, 2.173, 5.335], [8.832, 9.543, 7.015], [3.439, 2.863, 13.008], [0.992, 5.802, 13.603], [8.205, 6.943, 10.933], [1.464, 8.279, 13.191], [9.32, 8.074, 6.619], [2.61, 7.685, 8.704], [4.846, 8.746, 6.376], [6.202, 2.205, 7.635], [6.778, 5.261, 6.836], [8.023, 7.75, 12.335], [9.443, 6.507, 6.991], [9.59, 1.537, 10.324], [3.132, 0.323, 12.093], [1.699, 2.822, 7.827], [9.465, 6.393, 8.622], [7.808, 2.2, 5.584], [8.876, 4.08, 12.53], [5.116, 6.917, 11.203], [3.26, 8.761, 6.152], [9.25, 4.604, 10.985], [5.09, 1.649, 5.32], [9.194, 1.832, 6.361], [2.934, 1.253, 9.752], [0.488, 7.072, 12.708], [9.324, 9.931, 8.514], [5.363, 4.912, 13.041], [3.969, 6.852, 9.018], [2.619, 8.9, 7.63], [6.53, 4.688, 8.336], [5.207, 9.464, 10.877], [2.399, 1.641, 12.818], [3.077, 2.262, 8.463], [6.088, 8.315, 7.282], [6.265, 6.781, 6.792], [9.45, 6.115, 10.298], [9.724, 0.414, 12.659], [3.602, 1.123, 5.805], [9.917, 3.212, 13.434], [8.343, 5.433, 6.492], [1.749, 6.509, 7.992], [9.494, 7.825, 13.129], [6.769, 7.154, 13.228], [5.746, 3.326, 8.713], [8.73, 0.836, 9.162], [4.838, 8.021, 10.041], [5.972, 8.356, 8.915], [3.092, 10.142, 5.302], [4.138, 3.494, 8.563], [9.527, 2.669, 19.12], [0.312, 7.948, 21.674], [0.361, 9.699, 23.629], [1.538, 9.785, 20.024], [1.726, 9.698, 22.154], [3.004, 1.442, 16.818], [8.346, 5.661, 16.134], [6.975, 2.691, 22.173], [0.245, 8.104, 19.548], [5.564, 0.946, 21.684], [5.656, 4.279, 19.524], [9.757, 0.759, 15.393], [9.567, 4.442, 23.265], [7.468, 3.259, 12.785], [8.419, 9.695, 23.694], [0.448, 4.188, 19.506], [7.495, 2.826, 15.534], [8.087, 4.441, 21.886], [9.559, 6.419, 18.892], [6.975, 6.192, 22.172], [3.162, 9.696, 23.689], [8.421, 6.195, 23.694], [1.726, 2.697, 22.152], [1.669, 1.045, 14.13], [3.478, 3.387, 17.146], [4.682, 4.067, 15.686], [2.68, 6.304, 16.093], [6.978, 9.693, 22.168], [0.897, 0.733, 17.828], [4.276, 5.062, 18.297], [5.605, 2.691, 23.645], [5.56, 4.44, 21.686], [1.725, 6.198, 22.154], [2.841, 7.948, 21.87], [6.584, 6.23, 19.862], [8.09, 7.943, 21.881], [9.565, 7.944, 23.264], [7.865, 6.257, 17.944], [3.855, 7.551, 19.103], [5.561, 7.937, 21.686], [8.42, 2.691, 23.698], [9.567, 0.944, 23.263], [5.606, 6.189, 23.645], [0.062, 0.824, 19.594], [0.31, 4.446, 21.673], [0.948, 1.696, 15.989], [1.776, 4.379, 18.032], [6.683, 9.744, 20.112], [0.362, 2.697, 23.63], [8.19, 2.657, 17.407], [4.597, 2.609, 18.79], [4.308, 4.445, 23.267], [5.605, 9.693, 23.636], [2.628, 6.341, 18.139], [4.563, 10.105, 18.632], [2.844, 0.945, 21.868], [1.562, 9.598, 15.829], [4.309, 7.944, 23.267], [4.099, 9.194, 16.266], [1.505, 8.109, 17.996], [5.765, 0.994, 19.488], [2.84, 4.45, 21.87], [0.361, 6.195, 23.631], [2.662, 9.963, 17.568], [0.315, 0.951, 21.672], [4.31, 0.944, 23.265], [1.448, 2.628, 20.088], [7.12, 10.236, 14.975], [8.092, 0.944, 21.878], [5.619, 8.113, 19.526], [3.163, 2.696, 23.681], [3.163, 6.198, 23.686], [10.008, 3.117, 16.581], [6.731, 7.945, 17.767], [9.513, 9.636, 19.397], [4.101, 6.918, 13.694], [1.878, 3.552, 15.491], [1.442, 6.134, 19.967], [6.871, 4.666, 14.757], [6.144, 9.798, 16.637], [6.349, 0.902, 12.314], [2.872, 8.087, 14.964], [5.49, 2.819, 12.114], [6.793, 2.685, 20.122], [6.999, 1.038, 17.845], [3.212, 4.795, 14.299], [8.645, 5.326, 13.557], [0.174, 9.776, 14.189], [8.09, 1.275, 14.0], [10.233, 4.652, 15.012], [1.21, 2.076, 11.788], [7.16, 4.308, 18.094]]}, "structure_after_r2SCAN": {"cell_angstrom": [10.5, 10.5, 29.0], "elements": "O Si Si O O Si Si O O Si O O O O O O Si Si O O O O O Si O O O O O Si O O Si Si Si O O O O O Si O Si O O Si O Si O O O O O O Si Si Si O Si O Si O O O O O Si Si Si O O O O O O O Hf O O Hf Hf O Hf O Hf O O Hf O O O Hf O O Hf O Hf O O Hf O O O O Hf O O O Hf Hf O O O Hf O Hf O Hf O O O Hf O Hf O Hf O O O Hf O O Hf O O Hf O Hf O O O Hf O O O O O O O O Lu Lu O Lu Lu O O Lu O Lu Lu Lu O O", "tags": "01110110100100100000110011110000010110001101001101000110001101001101100012212112121121211212222111121122221221122221211121122112121112212211212211111111111111111111", "positions_angstrom": [[3.617, 1.126, 7.436], [0.174, 0.881, 11.376], [6.645, 10.235, 11.179], [1.021, 10.196, 10.624], [2.63, 7.328, 5.609], [5.452, 6.535, 12.565], [2.638, 10.383, 10.58], [6.095, 4.151, 5.846], [7.749, 9.203, 11.774], [1.507, 3.139, 6.232], [9.418, 0.23, 6.063], [0.36, 6.827, 11.014], [2.141, 4.634, 5.993], [0.182, 6.115, 6.055], [6.03, 2.896, 10.19], [10.441, 2.784, 5.899], [6.279, 2.517, 6.036], [1.749, 6.162, 6.385], [7.219, 9.412, 6.914], [8.988, 1.961, 7.986], [3.038, 8.778, 10.065], [7.28, 0.414, 9.817], [2.459, 2.173, 5.335], [8.832, 9.543, 7.015], [3.507, 2.879, 12.824], [1.143, 5.962, 13.488], [8.267, 6.859, 10.942], [1.396, 8.493, 13.131], [9.32, 8.074, 6.619], [2.61, 7.685, 8.704], [4.846, 8.746, 6.376], [6.202, 2.205, 7.635], [6.778, 5.261, 6.836], [8.095, 7.732, 12.298], [9.443, 6.507, 6.991], [9.562, 1.449, 10.383], [3.183, 0.299, 12.062], [1.699, 2.822, 7.827], [9.465, 6.393, 8.622], [7.808, 2.2, 5.584], [9.029, 4.056, 12.311], [5.376, 6.864, 11.024], [3.26, 8.761, 6.152], [9.461, 4.566, 10.799], [5.09, 1.649, 5.32], [9.194, 1.832, 6.361], [2.992, 1.242, 9.74], [0.545, 7.219, 12.623], [9.324, 9.931, 8.514], [5.521, 4.933, 12.859], [3.969, 6.852, 9.018], [2.619, 8.9, 7.63], [6.53, 4.688, 8.336], [5.24, 9.439, 10.92], [2.461, 1.653, 12.72], [3.077, 2.262, 8.463], [6.088, 8.315, 7.282], [6.265, 6.781, 6.792], [9.536, 6.128, 10.252], [9.928, 0.357, 12.704], [3.602, 1.123, 5.805], [10.02, 3.178, 13.273], [8.343, 5.433, 6.492], [1.749, 6.509, 7.992], [9.53, 7.821, 13.118], [6.831, 7.174, 13.216], [5.746, 3.326, 8.713], [8.718, 0.828, 9.16], [4.857, 8.018, 10.019], [5.972, 8.356, 8.915], [3.092, 10.142, 5.302], [4.138, 3.494, 8.563], [9.862, 2.405, 18.839], [0.751, 7.846, 21.276], [0.799, 9.597, 23.23], [1.971, 9.682, 19.635], [2.165, 9.596, 21.756], [3.391, 1.443, 16.445], [8.627, 5.78, 15.761], [7.414, 2.589, 21.774], [0.721, 7.962, 19.152], [6.003, 0.844, 21.286], [6.188, 4.175, 19.118], [9.879, 1.178, 15.627], [10.006, 4.34, 22.866], [7.626, 3.239, 12.536], [8.858, 9.593, 23.296], [0.831, 4.024, 19.018], [7.81, 2.903, 15.276], [8.525, 4.339, 21.487], [10.013, 6.356, 18.45], [7.414, 6.09, 21.774], [3.601, 9.594, 23.29], [8.86, 6.093, 23.296], [2.165, 2.595, 21.753], [1.736, 1.136, 14.053], [3.986, 3.323, 16.841], [5.026, 4.019, 15.288], [3.105, 6.295, 15.796], [7.417, 9.591, 21.77], [1.388, 0.792, 17.592], [4.843, 5.005, 17.879], [6.044, 2.589, 23.246], [5.998, 4.339, 21.288], [2.164, 6.096, 21.756], [3.28, 7.846, 21.472], [7.056, 6.152, 19.495], [8.529, 7.841, 21.482], [10.004, 7.842, 22.866], [8.27, 6.183, 17.636], [4.288, 7.365, 18.921], [6.0, 7.835, 21.287], [8.859, 2.589, 23.299], [10.006, 0.842, 22.865], [6.045, 6.088, 23.246], [0.409, 0.673, 19.268], [0.749, 4.344, 21.274], [1.335, 1.898, 15.846], [2.361, 4.248, 17.748], [7.142, 9.655, 19.72], [0.801, 2.595, 23.231], [8.738, 2.389, 16.991], [5.078, 2.523, 18.392], [4.747, 4.343, 22.868], [6.044, 9.592, 23.237], [3.123, 6.228, 17.837], [4.956, 9.946, 18.294], [3.282, 0.843, 21.47], [1.674, 9.581, 15.688], [4.747, 7.842, 22.868], [4.4, 9.255, 15.831], [2.037, 8.002, 17.658], [6.196, 0.869, 19.08], [3.278, 4.348, 21.472], [0.8, 6.093, 23.232], [3.004, 9.966, 17.259], [0.753, 0.849, 21.274], [4.749, 0.842, 22.866], [1.837, 2.538, 19.702], [8.054, 9.956, 14.778], [8.531, 0.842, 21.479], [6.03, 8.043, 19.154], [3.602, 2.594, 23.282], [3.602, 6.096, 23.287], [10.471, 3.511, 16.634], [7.077, 7.857, 17.367], [9.957, 9.465, 18.917], [4.118, 6.965, 13.326], [2.154, 3.64, 15.216], [1.839, 6.011, 19.566], [7.07, 4.728, 14.566], [6.557, 9.637, 16.203], [6.478, 0.843, 12.372], [2.976, 8.152, 14.694], [5.577, 2.784, 12.094], [7.231, 2.537, 19.73], [7.348, 0.848, 17.398], [3.413, 4.875, 14.06], [8.804, 5.336, 13.271], [-0.107, 9.722, 14.453], [8.32, 1.403, 13.753], [10.401, 4.728, 14.778], [1.273, 2.035, 11.668], [7.703, 4.205, 17.748]]}, "run_times": ["melt and quench of 2 cells with the learned potential PET-MAD, 64 runs (164 atoms): 2,737 to 4,659 s each on 4 vCPUs (AMD EPYC, Intel Xeon).", "r²SCAN relaxation, 128 runs (164 atoms): 130 to 1,307 s each on 16 vCPUs (AMD EPYC, Intel Xeon).", "HSE06 single point, 4 runs (164 atoms): 473 to 563 s each on 16 vCPUs (AMD EPYC)."]}